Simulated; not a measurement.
{"title": "F• breaking the Si–Ge back bond of (*Ge)(*Si)SiF₂, from the Si side, on Si(100)-(2×1), with one F on each dimer atom (after 1 F₂)", "sort": "a radical's attack on a back bond", "process": "chemical etching, by neutral molecules or atoms in a vacuum, with no ions, light or solvent", "equation": "(*Ge)(*Si)SiF₂ + F(g) → (*Si)SiF₃ + *Ge•", "notation": "A star marks an atom that is bound to the rest of the solid, a dot a dangling bond, and (g) one molecule or atom in the gas.", "surface": "Si(100)-(2×1), with one F on each dimer atom. Ge took the place of one of the Si atoms that bind the reacting atom to the solid. The surface had already been through (*Ge)(*Si)(*SiF)SiF + F₂(g) → (*Ge)(*Si)SiF₂ + *SiF₂. Each earlier step gave the lowest such product that a search found, whatever its barrier.", "molecules": ["F, fluorine atom"], "series": [{"series": "A radical breaks one of a surface atom's bonds (the etchant: F; the surface: Si(100)-(2×1), with one F on each dimer atom; the site: 1; the atom's end groups: F₂; the atom's bonds to the solid: 2; the atom that the radical attacks: the reacting one; the earlier steps: 1 × F₂; the atom's replaced neighbours: 1 Ge; the kind of bond: one to the solid)", "what_changes": "the bond", "here": "to *Ge (a back bond)"}, {"series": "A radical breaks one of a surface atom's bonds (the etchant: F; the surface: Si(100)-(2×1), with one F on each dimer atom; the site: 1; the atom's end groups: F₂; the atom's bonds to the solid: 2; the atom that the radical attacks: the reacting one; the earlier steps: 1 × F₂; the kind of bond: one to the solid)", "what_changes": "the atom's replaced neighbours, and where an atom has unlike bonds the one that breaks", "here": "1 Ge, bond to *Ge (a back bond)"}, {"series": "A radical breaks one of a surface atom's bonds (the etchant: F; the surface: Si(100)-(2×1), with one F on each dimer atom; the site: 1; the atom's end groups at first: F; the atom that the radical attacks: the reacting one; the atom's replaced neighbours: 1 Ge; the kind of bond: one to the solid; the earlier steps' gas: F₂)", "what_changes": "the number of earlier steps on that atom, and where an atom has unlike bonds the one that breaks", "here": "1, (*Ge)(*Si)SiF₂, bond to *Ge (a back bond)"}, {"series": "A radical breaks one of a surface atom's bonds (the etchant: X; the surface: Si(100)-(2×1), with one X on each dimer atom; the site: 1; the bond: to *Ge (a back bond); the atom's end groups: X₂; the atom's bonds to the solid: 2; the atom that the radical attacks: the reacting one; the earlier steps: 1 × X₂; the atom's replaced neighbours: 1 Ge)", "what_changes": "the halogen X", "here": "F"}], "method": {"slab": "The slab was cut from the bulk crystal, with 7 atomic layers and an H-capped back. The lowest 2 layers and their H are held. For this record DFT relaxed all but the 32 held atoms of the slab's 82 (GeSi₅₅H₁₆F₁₀), in a periodic cell of 10.87 by 10.87 Å at 90° (1.18 nm²) that is 25 Å high.", "dft": "Plane-wave PAW DFT, with a cutoff of 570 eV (around which the plane waves fade out), a 2×2 mesh of k-points shifted from Γ by 0.5 and 0.5 of a step, Gaussian smearing of 0.01 eV and a dipole correction. Each gas is one molecule in a box, at the same cutoff. Structures were converged on r²SCAN+rVV10's own forces, to 0.03 eV/Å unless a doubt says otherwise, by our optimiser, in which a learned potential only chooses the next point. Each energy is then a single point with a search for lower electronic states, magnetic ones included. The values in HSE06-D3(BJ), rev-vdW-DF2 and RPBE are such single points on r²SCAN+rVV10's structures, and not those methods' own minima or saddles. RPBE has no dispersion term, so can put a state that dispersion binds, as it does a large adsorbed molecule, far too high.", "search": "Paths were searched with the potential PET-MAD (PET-MAD-S 1.6, learned from r²SCAN without spin), with D3(BJ) added. From 1 choice of reacting atoms it relaxed 96 poses with the bonds half made, tried to climb from 2 of them to saddles, and drove the bonds from 10 other starts, and found 12 paths, repeats included. The lowest paths, if any, were then tried in DFT. A lower path, or another reaction altogether, may exist. Any barrier between the gas and the path's start wasn't searched for in DFT. Beside those counts, a second search from 22 new starts, with another learned potential, offered DFT one further path. Paths that begin after some other reaction were refused. The lowest product was also sought by a second search, from new starts. Products with no other broken bond were also sought from every side of the bond. The searches for paths gave DFT none of this step. In a further try DFT led the etchant to the bond along 5 open lines, which PET-MAD had helped to choose. On a line, one of the etchant's atoms was held near points 0.2 Å apart while the rest relaxed roughly, and was then let go. Saddles were sought freely from the humps of any line that ended as asked. Of 5 starts, 4 gave the step's new bonds with no other change, and 1 took the etchant to another atom or bond. The path that is given came from that try.", "clusters": "A value “on a cluster” is the slab's in HSE06-D3(BJ), plus the named method's less HSE06-D3(BJ)'s on H12F3GeSi5, which is cut from each structure around the reacting atoms, with H on its 12 cut bonds. A gas is its own cluster. Those runs are the DFT code's, all-electron and scalar-relativistic, with the functionals in x2c-TZVPPall with added diffuse functions, and with no counterpoise correction. CCSD(T) is on restricted Hartree–Fock orbitals, with a frozen core and frozen natural orbitals, in x2c-TZVPPall, and MP2 adds the step to x2c-QZVPPall with diffuse functions, without extrapolating. Whatever the cluster leaves out, such as most of a molecule's binding by dispersion, stays the hybrid's. As a test of the cut, the change from r²SCAN+rVV10 to HSE06-D3(BJ) in the reaction energy differs by 0.05 eV between cluster and slab, or 1% of that value.", "zero_point_terms": "They are harmonic, from the vibrations of 9 atoms at and around the reacting bonds, with all the others held.", "warnings": "The optimiser's points go through the program's interface for dynamics, which can warn of a trajectory's energy whenever the search jumps to an unrelated structure. A real change of electronic state at a given structure shows against its single point, and is then listed as a doubt."}, "known_errors": ["For five abstractions of H from silanes and germane by H or Br atoms in the gas, whose measured activation energies are 0.03 to 0.22 eV, r²SCAN+rVV10 and HSE06-D3(BJ) gave no barrier, and CCSD(T) on r²SCAN+rVV10's paths was 67% too low, so all missed our mark. The highest step of one atom's removal didn't predict the measured activation energies of eight whole etches of Si and SiO₂, and missed our mark. Three of those, all by halogens or their atoms, had a stage for which no path to a stable product was found, and the other five were off by 0.8 eV on average (about 80%).", "In a random 44 steps with a whole barrier, a harder search from another seed moved that by a mean 0.04 eV (3%), and lowered no highest saddle by over 0.05 eV, but in two it found only a barrier 0.3 or 0.5 eV (5 or 48%) higher. Of eight with a partial or stray path, it lowered one by 1.05 eV (75% of those barriers' mean). Of 11 with no barrier, it gave a saddle in one. ", "Energies are electronic ones, extrapolated to no smearing, with no zero-point, thermal or entropy terms and no spin–orbit coupling. They hold for this slab and coverage, and the slab's size wasn't varied for this case.", "A surface that earlier steps prepared may not be in its lowest form. "], "doubts": ["Semilocal DFT spreads an unpaired electron too widely, which usually lowers a radical's barriers, and can remove them.", "Some of these results are doubtful; see the notes after them."], "reacting_bonds": {"mechanism_searched": "The radical binds to the reacting Si atom, and the bond parts. An attack on the bond's other atom is another step.", "site_and_mechanism": "directly", "bonds_to_form": ["Si49–F83"], "bonds_to_break": ["Si49–Ge48"]}, "outcome": "No barrier was found along this path. DFT followed it to the reacted state. It starts 0.28 eV below the reactants apart, with the gas's nearest atom 3.1 Å from one of the surface's. The etchant was led in along one line, and was let go 2.2 Å from the atom at which it was aimed. From any point to a later one the energy rose by no more than 0.01 eV. A free etchant may well be drawn to another atom first.", "values": [{"quantity": "barrier from the path's start to its end", "definition": "No saddle was found, in r²SCAN+rVV10. The other methods didn't test that.", "eV": {"r²SCAN+rVV10": 0.0}}, {"quantity": "reaction energy", "definition": "The energy of the path's end less that of the reactants apart. It's negative where the step releases energy. The product is the minimum in which this path ends, and may not be the lowest.", "eV": {"r²SCAN+rVV10": -4.23, "CCSD(T) on a cluster": -4.1, "HSE06-D3(BJ)": -3.96, "rev-vdW-DF2": -4.33, "RPBE": -3.93, "ωB97M-V on a cluster": -4.15}, "agreement": "The slab's 3 methods with dispersion agree on the sign, and span 0.37 eV, or 9% of r²SCAN+rVV10's value. RPBE, without dispersion, has the same sign as r²SCAN+rVV10.", "zero_point_term_to_add_eV": {"r²SCAN+rVV10": 0.07}}], "notes": ["A separate search over sites and conformers found no product of this equation alone that lies more than 0.05 eV below this path's."], "states": {"about": "All of these are r²SCAN+rVV10's, unless a key names another method. An atom's number is its place in the cell, and a bonded neighbour is any atom within about 1.3 times the sum of the covalent radii, which at a saddle can be a mere contact. Energies count from the surface before the step, with any arriving gas far away. Bader's charges are left out where their basins were doubtful, and on a slab with covalent bonds between like atoms, where their signs can mislead. Löwdin's are on another scale, and are too positive by the electrons that their orbitals miss, as their mean shows. Atoms' moments are Hirshfeld's. A slab's gap and edges are those of the whole thin slab at its k-points, surface states and underside included, so they aren't the material's own. Those points omit Γ, so they can overstate even the slab's gap, and serve only to compare states. The dipole is the whole cell's, and is positive where its positive end is on top.", "in_order": [{"state": "the surface before the step", "is": "a minimum", "lengths_Å": {"Si49–Ge48": 2.38}, "bonded_neighbours_Å": {"Ge48": "Si49 2.38, Si56 2.39, Si36 2.39, Si33 2.41", "Si49": "F81 1.58, F73 1.60, Si41 2.34, Ge48 2.38"}, "loewdin_charges_e": {"Ge48": -0.21, "Si49": 1.28, "mean of all atoms": 0.04}, "gap_eV": {"r²SCAN+rVV10": 1.45, "HSE06-D3(BJ)": 1.9}, "band_edges_from_the_vacuum_eV": {"r²SCAN+rVV10": {"highest_filled": -6.7, "lowest_empty": -5.25}, "HSE06-D3(BJ)": {"highest_filled": -7.08, "lowest_empty": -5.18}}, "dipole_e_Å": -1.01}, {"state": "the arriving gas", "is": "an atom of F", "bonded_neighbours_Å": {"F83": "none"}, "loewdin_charges_e": {"F83": 0.0, "mean of all atoms": 0.0}, "moments_muB": {"molecule": 1.0, "F83": 1.0}}, {"state": "the path's start", "is": "no minimum, but the outer end of the line along which the etchant was led", "energy_eV": -0.28, "lengths_Å": {"Si49–F83": 3.65, "Si49–Ge48": 2.37}}, {"state": "the path's end", "is": "a minimum", "energy_eV": -4.23, "lengths_Å": {"Si49–F83": 1.58, "Si49–Ge48": 3.7}, "bonded_neighbours_Å": {"Ge48": "Si36 2.36, Si56 2.37, Si33 2.38", "Si49": "F81 1.57, F83 1.58, F73 1.59, Si41 2.34", "F83": "Si49 1.58"}, "loewdin_charges_e": {"Ge48": -0.08, "Si49": 1.69, "F83": -0.46, "mean of all atoms": 0.05}, "moments_muB": {"cell": 1.0, "Ge48": 0.48}, "gap_eV": {"r²SCAN+rVV10": 0.67, "HSE06-D3(BJ)": 1.05}, "dipole_e_Å": -1.01}]}, "structures": {"about": "Positions in Å of the reacting groups and the atoms that hold them, with the vacuum along +z. The minima and saddles are r²SCAN+rVV10's. The slab is periodic in its plane, so two bonded atoms may be printed a cell apart.", "the path's start": "Si33 -0.04 5.44 12.43; Si36 2.76 2.73 12.29; Si41 4.15 6.81 13.73; Ge48 1.37 4.02 13.74; Si49 2.60 5.61 15.00; Si56 0.48 2.17 14.98; F73 1.47 6.66 15.43; F81 3.17 4.99 16.33; F83 2.91 7.70 17.98", "the path's end": "Si33 -0.01 5.46 12.43; Si36 2.75 2.70 12.25; Si41 4.13 6.82 13.78; Ge48 1.39 3.99 13.68; Si49 2.93 6.62 15.78; Si56 0.52 2.20 14.98; F73 1.45 6.05 15.73; F81 3.67 5.91 16.96; F83 2.75 8.14 16.16"}, "notes_on_the_results": {"doubts": ["A lower electronic state turned up at the path's end, and was relaxed there. The path itself was followed in a higher one."]}, "run_times": ["r²SCAN+rVV10 relaxation, with the learned potential PET-MAD choosing the steps, 16 runs (80 to 83 atoms): 46 to 2,565 s each on 16 vCPUs (AMD EPYC, Intel Xeon).", "r²SCAN+rVV10 single point, with a search for lower electronic states, 18 runs (80 to 83 atoms): 64 to 907 s each on 16 vCPUs (AMD EPYC, Intel Xeon).", "search for the lowest product with the learned potential PET-MAD and D3(BJ), 3 runs (82 to 83 atoms): 125 to 278 s each on 16 vCPUs (AMD EPYC, Intel Xeon).", "r²SCAN+rVV10 relaxation of a molecule in the DFT code, with the learned potential PET-MAD choosing the steps, 2 runs (1 to 2 atoms): 16 to 19 s each on 8 vCPUs (AMD EPYC).", "r²SCAN+rVV10 single point of a molecule in the DFT code, with a search for lower electronic states, 2 runs (1 to 2 atoms): 18 to 22 s each on 8 vCPUs (AMD EPYC).", "relaxations with the learned potential PET-MAD and D3(BJ) (82 atoms): 212 s on 8 vCPUs (AMD EPYC).", "search for the step's paths with the learned potential PET-MAD and D3(BJ), 2 runs (83 atoms): 370 to 727 s each on 16 vCPUs (Intel Xeon).", "starts for a second search with the learned potential PET-MAD and D3(BJ), 2 runs (83 atoms): 133 to 235 s each on 8 vCPUs (AMD EPYC, Intel Xeon).", "searches for saddles and their ends with a learned potential, and not DFT, 2 runs (83 atoms): 7 to 15 s each on one shared H100.", "single points on a second search's paths with the learned potential PET-MAD and D3(BJ) (83 atoms): 36 s on 4 vCPUs (Intel Xeon).", "r²SCAN+rVV10 search for saddles and their ends in the DFT code, with the learned potential PET-MAD choosing the steps, 2 runs (83 atoms): 4,162 to 8,310 s each on 16 vCPUs (Intel Xeon).", "rev-vdW-DF2 single point of a molecule in the DFT code, with a search for lower electronic states (1 atoms): 17 s on 8 vCPUs (AMD EPYC).", "RPBE single point of a molecule in the DFT code, with a search for lower electronic states (1 atoms): 8 s on 8 vCPUs (AMD EPYC).", "HSE06-D3(BJ) single point of a molecule in the DFT code, with a search for lower electronic states (1 atoms): 10 s on 8 vCPUs (AMD EPYC).", "rev-vdW-DF2 single point, with a search for lower electronic states, 4 runs (82 to 83 atoms): 44 to 212 s each on 16 vCPUs (AMD EPYC, Intel Xeon, Intel Xeon 6975P-C).", "RPBE single point, with a search for lower electronic states, 4 runs (82 to 83 atoms): 44 to 335 s each on 16 vCPUs (AMD EPYC, Intel Xeon).", "HSE06-D3(BJ) single point, with a search for lower electronic states, 2 runs (82 to 83 atoms): 14 to 16 s each on one H200.", "r²SCAN+rVV10 force constants by finite differences in the DFT code, 5 runs (82 to 83 atoms): 395 to 2,699 s each on 16 vCPUs (AMD EPYC, Intel Xeon, Intel Xeon 6975P-C).", "r²SCAN+rVV10 force constants by finite differences in the DFT code (1 atoms): 24 s on 8 vCPUs (AMD EPYC).", "HSE06-D3(BJ) single point, with a search for lower electronic states, 2 runs (83 atoms): 363 to 430 s each on 16 vCPUs (AMD EPYC, Intel Xeon 6975P-C).", "search for open lines to the bond with the learned potential PET-MAD and D3(BJ) (83 atoms): 598 s on 16 vCPUs (Intel Xeon).", "r²SCAN+rVV10 search for a direct attack in the DFT code, with the learned potential PET-MAD choosing the steps, 5 runs (83 atoms): 1,070 to 5,510 s each on 16 vCPUs (AMD EPYC, Intel Xeon).", "first guesses at the step's saddles with the learned potential PET-MAD and D3(BJ) (83 atoms): 194 s on 16 vCPUs (AMD EPYC).", "relaxations with a learned potential, and not DFT (83 atoms): 22 s on one shared H100.", "checks of the proposed structures with the learned potential PET-MAD and D3(BJ) (83 atoms): 20 s on 8 vCPUs (AMD EPYC).", "search for an intact product with the learned potential PET-MAD and D3(BJ) (83 atoms): 312 s on 16 vCPUs (AMD EPYC).", "single points of a molecule or a capped cluster in HSE06-D3(BJ), ωB97M-V, r²SCAN+rVV10, in a triple-zeta basis, in the DFT code, 3 runs (1 to 21 atoms): 3 to 110 s each on 8 vCPUs (AMD EPYC, Intel Xeon).", "CCSD(T) of a molecule or a capped cluster in a triple-zeta basis, with MP2 in a quadruple-zeta one, in the DFT code (20 atoms): 218 s on 16 vCPUs (AMD EPYC).", "CCSD(T) of a molecule or a capped cluster in a triple-zeta basis, with MP2 in a quadruple-zeta one, in the DFT code (1 atoms): 5 s on 8 vCPUs (AMD EPYC).", "CCSD(T) of a molecule or a capped cluster in a triple-zeta basis, with MP2 in a quadruple-zeta one, in the DFT code (21 atoms): 464 s on 32 vCPUs (Intel Xeon)."]}